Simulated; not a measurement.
{"formula": "CH5B9Br5Cs", "space_group": "P4/nmm", "property": "phonon spectrum", "method": {"name": "harmonic phonons by finite displacements in r²SCAN+rVV10", "program": "The DFT code for the forces and phonopy 4.13 for the interpolation, with our own scripts for the force constants and sums", "known_error": "In our tests of r²SCAN on insulators without moments, the highest optical frequency at Γ, without any longitudinal shift, was typically 1.3% from the measured one (91 crystals) and the entropy at 298 K 1.2% (62), with nine in ten within about 6 and 4%, but one soft polar mode was 30% too low."}, "notes": ["The force constants are from frozen waves at 6 distinct wavevectors, on a superlattice that is at least 16 Å across.", "The LO–TO splitting is from Born charges and ε∞ found by perturbation theory with r²SCAN.", "The sums over the modes are given whether or not the crystal survives to each temperature, and leave out anharmonicity and thermal expansion.", "An instability between the calculated wavevectors could be missed, as could a weak one to a uniform strain.", "The Debye temperature is that of a Debye spectrum with the same mean frequency, and can lie far from the usual one, which rests on the sound waves.", "The dispersion's lines are in the reciprocal axes of the conventional cell, and run from Γ up to the wave that doubles the primitive cell. A point with * is interpolated, which is least sure for the lowest branches, and can make a real mode imaginary. At ζ = 0 the longitudinal modes have their shift for that direction. Only the lowest and the highest modes are listed, and … stands for the rest.", "The remaining notes are on the crystal's structure and ground state.", "The gap in r²SCAN+rVV10 is typically 20 to 30% too narrow, by our tests."], "structure": {"origin_choice": 2, "cell": {"a": 8.376, "c": 10.393}, "sites": [["Cs", "2a", 0.75, 0.25, 0], ["B", "2c", 0.25, 0.25, 0.1943], ["B", "8i", 0.25, 0.0943, 0.4428], ["B", "8j", 0.1407, 0.1407, 0.2979], ["C", "2c", 0.25, 0.25, 0.5313], ["H", "2c", 0.25, 0.25, 0.6348], ["H", "8i", 0.25, 0.5356, 0.4875], ["Br", "2c", 0.25, 0.25, 0.0078], ["Br", "8j", 0.0134, 0.0134, 0.773]], "relaxed_in": "r²SCAN+rVV10", "starting_structure": "a measured one from the Crystallography Open Database"}, "values": {"has_imaginary_modes": false, "highest_frequency_cm-1": 3254, "optical_frequencies_at_gamma_cm-1": [18, 18, 35, 39, 39, 42, 42, 50, 50, 52, 52, 55, 55, 56, 60, 76, 76, 76, 79, 79, 79, 82, 83, 83, 83, 86, 86, 108, 110, 201, 202, 202, 207, 222, 222, 224, 224, 243, 268, 309, 310, 343, 343, 343, 343, 489, 490, 522, 522, 525, 525, 577, 577, 580, 580, 604, 604, 627, 627, 633, 633, 640, 649, 650, 654, 666, 669, 694, 695, 793, 796, 800, 802, 809, 813, 815, 815, 816, 816, 840, 845, 848, 848, 852, 852, 869, 886, 889, 891, 891, 893, 893, 893, 922, 922, 927, 932, 967, 967, 967, 967, 996, 996, 997, 997, 1091, 1091, 1092, 1092, 1120, 1122, 1168, 1169, 2683, 2694, 2694, 2694, 2694, 2694, 2695, 2703, 3254, 3254], "frequencies_at_zone_boundary_cm-1": {"R": [18, 18, 29, 29, 33, 33, 37, 37, 45, 45, 50, 50, 54, 54, 55, 55, 58, 58, 73, 73, 74, 74, 79, 79, 82, 82, 84, 84, 86, 86, 108, 108, 203, 203, 204, 204, 222, 222, 223, 223, 256, 256, 309, 309, 342, 342, 344, 344, 490, 490, 524, 524, 524, 524, 578, 578, 579, 579, 604, 604, 629, 629, 630, 630, 648, 648, 649, 649, 667, 667, 693, 693, 795, 795, 805, 805, 807, 807, 815, 815, 819, 819, 841, 841, 849, 849, 850, 850, 878, 878, 892, 892, 893, 893, 895, 895, 922, 922, 928, 928, 968, 968, 968, 968, 996, 996, 1000, 1000, 1092, 1092, 1093, 1093, 1122, 1122, 1168, 1168, 2686, 2686, 2694, 2694, 2695, 2695, 2701, 2701, 3254, 3254], "Z": [22, 22, 29, 29, 31, 36, 36, 36, 38, 39, 41, 44, 44, 51, 51, 54, 54, 68, 75, 75, 76, 78, 78, 79, 82, 82, 82, 83, 90, 90, 103, 115, 202, 202, 202, 207, 221, 221, 224, 224, 243, 268, 309, 310, 342, 342, 345, 345, 489, 490, 523, 523, 525, 525, 578, 578, 580, 580, 604, 604, 627, 627, 632, 632, 640, 649, 650, 654, 667, 668, 692, 695, 794, 795, 801, 802, 809, 813, 815, 815, 816, 816, 840, 845, 848, 848, 852, 852, 869, 886, 890, 891, 891, 892, 893, 893, 922, 922, 930, 930, 967, 967, 967, 967, 995, 995, 998, 998, 1091, 1091, 1093, 1093, 1122, 1126, 1169, 1169, 2683, 2694, 2694, 2694, 2694, 2695, 2695, 2703, 3254, 3254], "X": [26, 26, 29, 29, 32, 32, 37, 37, 46, 46, 48, 48, 52, 52, 55, 55, 56, 56, 73, 73, 74, 74, 80, 80, 80, 80, 86, 86, 86, 86, 108, 108, 203, 203, 204, 204, 222, 222, 223, 223, 256, 256, 309, 309, 343, 343, 344, 344, 490, 490, 524, 524, 524, 524, 578, 578, 579, 579, 604, 604, 629, 629, 630, 630, 648, 648, 649, 649, 667, 667, 694, 694, 794, 794, 805, 805, 807, 807, 815, 815, 820, 820, 841, 841, 849, 849, 850, 850, 878, 878, 892, 892, 893, 893, 894, 894, 921, 921, 928, 928, 967, 967, 968, 968, 996, 996, 1000, 1000, 1092, 1092, 1093, 1093, 1121, 1121, 1168, 1168, 2686, 2686, 2694, 2694, 2695, 2695, 2701, 2701, 3254, 3254], "M": [27, 27, 27, 27, 35, 35, 38, 38, 40, 40, 53, 53, 57, 57, 57, 57, 58, 58, 69, 69, 75, 75, 78, 78, 82, 82, 85, 85, 86, 86, 107, 107, 202, 202, 206, 206, 221, 221, 224, 224, 257, 257, 309, 309, 342, 342, 344, 344, 492, 492, 520, 520, 527, 527, 577, 577, 579, 579, 604, 604, 627, 627, 633, 633, 648, 648, 649, 649, 668, 668, 694, 694, 794, 794, 804, 804, 811, 811, 816, 816, 819, 819, 841, 841, 848, 848, 851, 851, 878, 878, 888, 888, 896, 896, 901, 901, 921, 921, 929, 929, 967, 967, 968, 968, 997, 997, 998, 998, 1091, 1091, 1094, 1094, 1120, 1120, 1168, 1168, 2687, 2687, 2690, 2690, 2699, 2699, 2700, 2700, 3254, 3254], "A": [28, 28, 32, 32, 34, 34, 40, 40, 41, 41, 46, 46, 55, 55, 57, 57, 61, 61, 69, 69, 74, 74, 75, 75, 81, 81, 85, 85, 89, 89, 107, 107, 202, 202, 206, 206, 220, 220, 224, 224, 257, 257, 309, 309, 342, 342, 344, 344, 492, 492, 520, 520, 527, 527, 577, 577, 579, 579, 604, 604, 626, 626, 634, 634, 647, 647, 649, 649, 668, 668, 693, 693, 794, 794, 804, 804, 811, 811, 816, 816, 818, 818, 841, 841, 848, 848, 852, 852, 878, 878, 888, 888, 896, 896, 900, 900, 921, 921, 927, 927, 967, 967, 968, 968, 996, 996, 1000, 1000, 1091, 1091, 1094, 1094, 1121, 1121, 1168, 1168, 2687, 2687, 2690, 2690, 2699, 2699, 2700, 2700, 3254, 3254]}, "dispersion_cm-1": {"(ζ, 0, 0)": {"ζ = 0": [0, 0, 0, 18, 18, 35, 39, 39, 42, 47, 50, 50, 52, 53, 55, 55, 56, 60, 76, 76, "…", 2695, 2695, 2703, 3254, 3254], "ζ = 1/4*": [16, 17, 22, 22, 24, 36, 38, 40, 46, 47, 48, 50, 51, 52, 53, "…", 2694, 2695, 2695, 2698, 2703, 3254, 3254], "ζ = 1/2": [26, 26, 29, 29, 32, 32, 37, 37, 46, 46, 48, 48, 52, 52, 55, 55, 56, 56, 73, 73, 74, 74, 80, 80, 80, 80, 86, 86, 86, 86, 108, 108, "…", 2686, 2686, 2694, 2694, 2695, 2695, 2701, 2701, 3254, 3254]}, "(ζ, ζ, 0)": {"ζ = 0": [0, 0, 0, 18, 18, 35, 39, 39, 42, 47, 50, 50, 52, 53, 55, 55, 56, 60, 76, 76, "…", 2695, 2695, 2703, 3254, 3254], "ζ = 1/4*": [13, 21, 23, 31, 33, 34, 40, 40, 43, 45, 48, 49, 54, 54, 54, 54, "…", 2696, 2698, 2698, 2702, 3254, 3254], "ζ = 1/2": [27, 27, 27, 27, 35, 35, 38, 38, 40, 40, 53, 53, 57, 57, 57, 57, 58, 58, 69, 69, 75, 75, 78, 78, 82, 82, 85, 85, 86, 86, 107, 107, "…", 2687, 2687, 2690, 2690, 2699, 2699, 2700, 2700, 3254, 3254]}, "(0, 0, ζ)": {"ζ = 0": [0, 0, 0, 18, 18, 35, 39, 39, 42, 42, 50, 50, 52, 52, 55, 55, 56, 65, 76, 76, 76, 79, 79, 79, "…", 2695, 2695, 2703, 3254, 3254], "ζ = 1/4*": [14, 14, 18, 24, 24, 35, 39, 39, 40, 40, 47, 47, 50, 52, 52, 54, 54, 67, 75, 75, 76, 79, 79, "…", 2695, 2695, 2695, 2695, 2703, 3254, 3254], "ζ = 1/2": [22, 22, 29, 29, 31, 36, 36, 36, 38, 39, 41, 44, 44, 51, 51, 54, 54, 68, 75, 75, 76, 78, 78, "…", 2695, 2695, 2695, 2695, 2703, 3254, 3254]}}, "density_of_states": {"bin_width_cm-1": 200, "percent_of_modes": [25, 13, 8, 13, 27, 7, 0, 0, 0, 0, 0, 0, 0, 6, 0, 0, 2]}, "mean_frequency_cm-1": 710, "mean_frequency_by_element_cm-1": {"Cs": 45, "B": 707, "C": 803, "H": 1429, "Br": 109}, "debye_temperature_of_the_mean_frequency_K": 1361, "widest_gap_cm-1": 1514, "branch_groups": [{"branches": 30, "range_cm-1": [0, 90], "kinetic_energy_percent": {"Br": 71, "Cs": 20}}, {"branches": 2, "range_cm-1": [103, 115], "kinetic_energy_percent": {"Br": 81, "B": 16}}, {"branches": 4, "range_cm-1": [201, 207], "kinetic_energy_percent": {"Br": 98}}, {"branches": 4, "range_cm-1": [220, 224], "kinetic_energy_percent": {"B": 41, "Br": 26, "C": 20, "H": 12}}, {"branches": 2, "range_cm-1": [243, 268], "kinetic_energy_percent": {"B": 79, "H": 16}}, {"branches": 2, "range_cm-1": [309, 311], "kinetic_energy_percent": {"B": 49, "Br": 38}}, {"branches": 4, "range_cm-1": [342, 345], "kinetic_energy_percent": {"B": 75, "Br": 21}}, {"branches": 2, "range_cm-1": [489, 492], "kinetic_energy_percent": {"B": 98}}, {"branches": 4, "range_cm-1": [520, 527], "kinetic_energy_percent": {"B": 69, "C": 17, "H": 14}}, {"branches": 4, "range_cm-1": [577, 580], "kinetic_energy_percent": {"B": 95}}, {"branches": 2, "range_cm-1": [604, 605], "kinetic_energy_percent": {"B": 84, "H": 16}}, {"branches": 4, "range_cm-1": [626, 634], "kinetic_energy_percent": {"B": 80, "H": 17}}, {"branches": 4, "range_cm-1": [640, 654], "kinetic_energy_percent": {"B": 83, "H": 17}}, {"branches": 2, "range_cm-1": [666, 669], "kinetic_energy_percent": {"B": 96}}, {"branches": 2, "range_cm-1": [692, 695], "kinetic_energy_percent": {"B": 62, "C": 30}}, {"branches": 10, "range_cm-1": [793, 821], "kinetic_energy_percent": {"B": 70, "H": 28}}, {"branches": 6, "range_cm-1": [840, 852], "kinetic_energy_percent": {"H": 73, "B": 20}}, {"branches": 8, "range_cm-1": [869, 901], "kinetic_energy_percent": {"B": 51, "H": 48}}, {"branches": 4, "range_cm-1": [921, 932], "kinetic_energy_percent": {"B": 51, "H": 44}}, {"branches": 4, "range_cm-1": [967, 968], "kinetic_energy_percent": {"B": 57, "H": 39}}, {"branches": 4, "range_cm-1": [995, 1001], "kinetic_energy_percent": {"B": 88}}, {"branches": 4, "range_cm-1": [1091, 1094], "kinetic_energy_percent": {"H": 51, "C": 30, "B": 19}}, {"branches": 2, "range_cm-1": [1120, 1127], "kinetic_energy_percent": {"B": 88}}, {"branches": 2, "range_cm-1": [1168, 1169], "kinetic_energy_percent": {"B": 55, "C": 25, "H": 20}}, {"branches": 8, "range_cm-1": [2683, 2703], "kinetic_energy_percent": {"H": 91}}, {"branches": 2, "range_cm-1": [3254, 3254], "kinetic_energy_percent": {"H": 92}}], "zero_point_energy_meV_per_atom": 132.0, "vibrational_free_energy_meV_per_atom": {"50 K": 131, "100 K": 128, "200 K": 116, "298 K": 99, "600 K": 19, "1000 K": -132}, "vibrational_entropy_J_per_K_mol_atoms": {"50 K": 4.3, "100 K": 8.5, "200 K": 14.4, "298 K": 19.2, "600 K": 30.8, "1000 K": 41.5}, "isochoric_heat_capacity_J_per_K_mol_atoms": {"50 K": 5.0, "100 K": 7.1, "200 K": 10.4, "298 K": 13.6, "600 K": 19.4, "1000 K": 22.0}, "isochoric_specific_heat_at_298_K_J_per_g_K": 0.442, "mean_on_site_force_constant_N_per_m": {"Cs": 19, "B": 400, "C": 671, "H": 173, "Br": 105}, "rms_displacement_along_one_axis_at_298_K_Å": {"Cs": 0.213, "B": 0.154, "C": 0.17, "H": 0.223, "Br": 0.187}, "rms_displacement_along_one_axis_at_0_K_Å": {"Cs": 0.057, "B": 0.063, "C": 0.065, "H": 0.14, "Br": 0.057}, "rms_displacement_by_axis_at_298_K_Å": {"Cs": {"c": 0.194, "perpendicular to c": 0.221}, "B": {"c": 0.154, "perpendicular to c": 0.155}, "C": {"c": 0.14, "perpendicular to c": 0.184}, "H": {"c": 0.212, "perpendicular to c": 0.228}, "Br": {"c": 0.193, "perpendicular to c": 0.184}}}, "ground_state": {"method": "r²SCAN+rVV10", "program": "dft", "energy_above_hull_meV_per_atom": 52, "magnetic_order": "none"}, "notes_on_the_results": {"notes": ["The optical frequencies at Γ are without the shift of the longitudinal modes, which takes none above the highest.", "The zone's boundary is listed only where a wave doubles the cell. The softest mode there has 64% of its kinetic energy on Br, 22% on Cs and 12% on B. Br moves furthest."]}, "run_times": {"this_property": ["r²SCAN+rVV10 single point (42 atoms, 16 k-points): 30 s on 4 vCPUs (AMD EPYC).", "r²SCAN+rVV10 single point, 96 runs: from 6 s (42 atoms, 16 k-points) to 27 s (84 atoms, 2×2×2 k-mesh) on 16 vCPUs (AMD EPYC), summing to 28 min.", "r²SCAN DFPT permittivity and Born charges with their ground state (42 atoms, 3×3×3 k-mesh, further k-points of its own for the field's response): 16 s on 16 vCPUs (AMD EPYC).", "phonopy, phonon spectrum and thermal properties from given force constants (42 atoms): 6 s on 4 vCPUs (AMD EPYC).", "phonopy, phonon density of states from given force constants (42 atoms): 3 s on 4 vCPUs (AMD EPYC).", "phonopy, phonon dispersion from given force constants (42 atoms): 3 s on 4 vCPUs (AMD EPYC).", "Together these used 7.7 vCPU-hours."]}}